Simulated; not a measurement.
{"formula": "CsCu2ICl2", "space_group": "P2_1/m", "property": "spin–orbit splittings at the band edges", "method": {"name": "r²SCAN with spin–orbit coupling", "program": "dft", "known_error": "In our tests on 11 semiconductors with no atom heavier than tellurium, r²SCAN's split-off energies were typically 5% under the measured ones (in Carrier and Wei, arXiv:cond-mat/0403409), while its gaps are usually too narrow, and its spin splittings have had only one test against measurement (Sakano et al., arXiv:1205.3005)."}, "notes": ["The bands, and so the gap, were made self-consistent with spin–orbit coupling, with no atom moved.", "The crystal has an inversion, which with time reversal keeps every level twofold, so no band's spins are split.", "The remaining notes are on the crystal's structure and ground state.", "r²SCAN+rVV10 puts Cu's and Ag's filled d levels too high, so such a compound's gap is typically 1 to 2 eV too narrow, and can close."], "structure": {"cell": {"a": 7.481, "b": 5.538, "c": 8.487, "beta": 110.19}, "sites": [["Cs", "2e", 0.1654, 0.25, 0.3586], ["Cu", "4f", 0.3878, 0.5088, 0.8501], ["I", "2e", 0.7015, 0.25, 0.9151], ["Cl", "2e", 0.1226, 0.25, 0.7494], ["Cl", "2e", 0.6393, 0.25, 0.3839]], "relaxed_in": "r²SCAN+rVV10", "starting_structure": "a calculated one from the Materials Project"}, "values": {"r²SCAN_gap_without_the_coupling_eV": 2.54, "r²SCAN_gap_with_the_coupling_eV": 2.5, "valence_top_at": "Γ", "conduction_bottom_at": "Γ", "valence_spin_splitting_meV": 0, "valence_spin_splitting_coefficient_α_eV_Å": 0, "conduction_spin_splitting_meV": 0, "conduction_spin_splitting_coefficient_α_eV_Å": 0}, "ground_state": {"method": "r²SCAN+rVV10", "program": "dft", "energy_above_hull_meV_per_atom": 0, "magnetic_order": "none"}, "notes_on_the_results": {"notes": ["Without the coupling, neither edge is a threefold level that lies clear of the other bands, so no split-off energy is given."]}, "run_times": {"this_property": ["r²SCAN single point, 2 runs (12 atoms): 10 s (36 k-points) and 19 s (120 k-points) on 4 vCPUs (AMD EPYC).", "r²SCAN single point with band energies (12 atoms, 36 k-points, bands at 75 k-points): 14 s on 16 vCPUs (AMD EPYC).", "r²SCAN single point with band energies (12 atoms, 36 k-points, bands at 5 k-points): 10 s on 4 vCPUs (AMD EPYC).", "r²SCAN+SOC single point with band energies (12 atoms, 36 k-points, with a search for the band edges over many further k-points): 22 s on 16 vCPUs (AMD EPYC).", "Together these used 12 vCPU-minutes."]}}